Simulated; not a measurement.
{"material": "amorphous SiO₂/largely crystalline HfO₂ with an oxide layer of 50% Be and 50% Ra", "family": "dipole layers between amorphous silica and largely crystalline hafnia", "design": {"dopant": "Ra", "codopant": "Be", "share": 50}, "added_cations_1e14_per_cm2": {"Be": 3.63, "Ra": 3.63}, "method": "Learned potentials made this structure. NEP89 quenched the two films, and PET-MAD relaxed them, and then, with every mass set to 25 u, melted the middle of the stack at 5000 K, held it at 3200 K for 4.5 ps, cooled it to 1400 K in 9 ps and then to 100 K, and relaxed it. r²SCAN at 500 eV (PAW, Γ point, dipole correction) then relaxed it for up to 12 steps, towards 0.12 eV/Å. Atoms tagged 0 stayed where the potentials put them, and those tagged 2 moved as one body. The undoped stacks' and crystalline oxides' values were calculated beforehand in the DFT code, with the same PAW files. A threshold shift is the vacuum step of a blank, which is the same stack with a layer of HfO₂, less this stack's.", "check_against_measurements": "This method missed its check: for six elements, differences between mean shifts were 0.32 V off, where 0.25 was allowed and predicting no change gives 0.44. That supports a large change's direction, and not its size. The other quantities are unchecked. No measured shift was compared for Be. No measured shift was compared for Ra.", "limits": "There is no silicon channel, gate metal or fixed charge, and the layer was put at the interface by hand. The potentials have no explicit long-range electrostatics. PET-MAD's energies favour large dipoles more than r²SCAN's do, so it probably exaggerates differences between layers. The slab's free faces can set its gap. The melt's height is fixed by an assumed volume for each oxide, which the added thickness mostly repeats.", "note": "This is one small glass. Its step scatters from glass to glass by 0.6 to 1.2 V, depending on the layer, so only the mean of many is a prediction. A state's shares are as the DFT code divides it among the atoms, and another division would give other shares.", "zero_of_the_shifts": "The blank only adds HfO₂ to HfO₂, which should shift nothing, yet its vacuum step lies 0.26 ± 0.05 V from that of the stack with no layer, for an unknown cause. So the zero of these shifts is unsure by about that much, and those from the blank were mostly more negative than the measured ones.", "threshold_shift_of_all_cells_V": {"mean": -0.628, "standard_error": 0.077, "cells": 128, "mean_from_the_stack_with_no_layer": -0.363}, "r2SCAN": {"vacuum_step_hafnia_less_silica_eV": -0.397, "slab_gap_eV": 4.143, "highest_filled_state_shares": {"Si": 0.0, "O": 0.95, "Hf": 0.04, "Ra": 0.01, "Be": 0.0}, "lowest_empty_state_shares": {"Si": 0.08, "O": 0.62, "Hf": 0.19, "Ra": 0.09, "Be": 0.02}, "threshold_shift_V": -0.976, "largest_force_left_eV_per_angstrom": 0.091, "dopants": {"Be": {"effective_coordination_number": 3.07, "oxygen_bond_angstrom": 1.566, "share_of_its_oxygens_on_Si": 0.54, "share_of_its_oxygens_on_Hf": 0.46}, "Ra": {"effective_coordination_number": 5.98, "oxygen_bond_angstrom": 2.813, "share_of_its_oxygens_on_Si": 0.48, "share_of_its_oxygens_on_Hf": 0.62}}, "Si_O_Si_bridges": 43, "oxygens_on_one_Si": 10, "O_O_bonds": 0}, "structure_from_the_learned_potentials": {"cell_angstrom": [10.5, 10.5, 29.0], "elements": "Si Si Si O Si O Si O O O O Si Si Si Si O O Si O Si Si O O Si O Si O O Si O O Si O Si O Si Si O Si Si Si O O O O O O O O Si O O O O Si O O O O O O O O O O O O O O O O O O Hf Hf O O O O O O O O O Hf O O O O O O O O Hf O O O Hf O Hf O O Hf O Hf Hf Hf O O O Hf O O Hf Hf O O Hf O O Hf Hf O O O Hf Hf O O Hf Hf O Hf O O O O Hf Hf O O Hf O O Ra O O Be Ra O O Be Be Ra O O O Be O Ra", "tags": "1011110001110111010111011010011010000100011100000101010010010000010101112111121121112221222121112212112211222222221122221121211112112121121212211111111111111111", "positions_angstrom": [[3.177, 8.165, 12.694], [4.583, 10.281, 6.258], [4.406, 6.424, 10.603], [2.446, 9.149, 11.636], [1.813, 10.081, 10.48], [8.137, 3.8, 10.262], [7.96, 3.932, 8.644], [3.571, 0.845, 5.501], [2.392, 4.998, 7.763], [8.927, 9.823, 12.128], [5.808, 6.952, 9.854], [8.934, 8.179, 12.122], [2.43, 1.911, 6.018], [1.814, 2.08, 11.933], [4.603, 3.225, 10.577], [3.034, 0.375, 9.795], [4.439, 0.126, 7.861], [10.193, 3.964, 12.92], [9.932, 1.533, 7.517], [7.569, 3.054, 11.598], [7.958, 0.109, 11.075], [4.457, 7.351, 11.933], [4.771, 2.489, 9.039], [1.332, 3.484, 15.571], [4.445, 4.832, 10.524], [3.667, 1.329, 8.663], [3.086, 6.787, 9.817], [2.744, 3.464, 5.589], [8.448, 7.494, 6.815], [1.275, 2.068, 16.366], [0.656, 3.231, 11.841], [3.612, 7.319, 6.546], [3.717, 8.932, 13.982], [7.721, 10.218, 6.077], [0.664, 5.128, 5.897], [2.115, 6.365, 8.594], [6.062, 6.389, 8.284], [7.662, 1.469, 11.881], [2.249, 4.91, 6.138], [8.604, 1.15, 8.37], [9.87, 1.815, 5.913], [3.24, 2.633, 11.254], [0.832, 9.158, 9.556], [9.457, 7.685, 10.683], [9.361, 3.34, 5.576], [0.924, 1.578, 5.448], [7.606, 2.42, 8.186], [9.434, 7.773, 8.093], [8.337, 8.736, 5.775], [10.368, 7.838, 9.383], [4.711, 6.505, 7.424], [5.923, 3.142, 11.542], [7.852, 10.403, 7.69], [0.165, 3.402, 14.385], [9.651, 4.77, 6.319], [9.295, 4.494, 7.892], [0.681, 6.44, 9.28], [6.132, 10.405, 5.732], [3.072, 6.178, 5.489], [9.233, 1.591, 16.239], [4.128, 8.732, 5.959], [7.008, 7.414, 7.509], [8.808, 6.131, 5.985], [6.715, 4.896, 8.274], [2.352, 7.602, 7.555], [7.439, 7.611, 12.256], [8.712, 0.802, 5.334], [1.045, 0.839, 11.155], [2.51, 1.845, 7.645], [8.892, 0.658, 9.861], [6.748, 9.631, 10.694], [8.561, 3.639, 12.777], [8.634, 1.644, 23.593], [3.714, 6.891, 19.533], [8.13, 10.272, 19.57], [5.216, 7.244, 18.249], [6.239, 1.685, 16.207], [8.604, 3.395, 21.638], [1.361, 0.216, 18.75], [9.617, 1.696, 19.905], [0.95, 8.63, 23.666], [4.587, 8.782, 20.031], [7.308, 5.28, 19.537], [1.366, 3.087, 18.933], [4.758, 5.132, 22.123], [8.638, 8.637, 23.602], [8.601, 10.384, 21.646], [2.39, 5.471, 18.82], [5.878, 3.386, 21.826], [3.388, 1.637, 23.605], [8.607, 6.894, 21.637], [7.264, 8.406, 19.829], [0.634, 6.889, 21.837], [3.27, 3.509, 19.439], [4.01, 0.16, 17.667], [9.802, 5.088, 20.03], [3.39, 8.628, 23.593], [7.348, 6.886, 23.219], [7.769, 6.935, 17.579], [10.014, 5.141, 22.124], [4.229, 1.628, 19.889], [6.412, 10.087, 18.367], [7.343, 3.39, 23.219], [3.355, 6.866, 21.645], [8.592, 6.911, 19.47], [3.204, 10.255, 19.387], [10.014, 8.636, 22.136], [3.349, 10.389, 21.648], [3.35, 3.377, 21.639], [3.388, 5.124, 23.599], [10.015, 1.638, 22.131], [0.947, 1.638, 23.661], [0.945, 5.138, 23.657], [7.346, 10.388, 23.227], [7.794, 2.903, 16.376], [10.343, 6.851, 18.144], [0.626, 3.388, 21.84], [2.099, 10.384, 23.236], [6.199, 8.634, 23.65], [0.628, 10.385, 21.853], [8.148, 3.373, 19.634], [6.366, 5.519, 17.639], [6.193, 5.137, 23.648], [4.714, 5.275, 16.522], [8.635, 5.145, 23.59], [0.508, 4.896, 18.419], [5.598, 1.451, 18.17], [6.706, 3.384, 18.048], [7.081, 1.598, 19.686], [2.098, 6.88, 23.23], [0.462, 8.868, 18.192], [9.812, 8.652, 19.995], [4.758, 1.638, 22.129], [9.334, 3.499, 17.936], [6.196, 1.643, 23.652], [2.37, 8.317, 18.826], [7.458, 4.786, 15.928], [4.766, 8.632, 22.126], [10.493, 1.61, 17.978], [5.873, 10.387, 21.842], [9.421, 10.269, 18.005], [2.098, 3.384, 23.228], [5.88, 6.882, 21.828], [4.556, 5.049, 19.99], [3.044, 7.235, 15.917], [0.801, 4.818, 16.395], [0.767, 8.79, 16.243], [5.948, 8.63, 18.956], [10.478, 0.147, 14.405], [10.374, 5.529, 12.894], [2.082, 1.541, 13.402], [0.636, 6.812, 12.947], [3.908, 4.017, 16.456], [9.249, 6.58, 15.502], [4.042, 3.017, 17.672], [10.074, 7.943, 13.244], [2.123, 7.022, 13.15], [6.546, 8.188, 11.142], [2.9, 3.778, 15.279], [3.973, 0.918, 15.002]]}, "structure_after_r2SCAN": {"cell_angstrom": [10.5, 10.5, 29.0], "elements": "Si Si Si O Si O Si O O O O Si Si Si Si O O Si O Si Si O O Si O Si O O Si O O Si O Si O Si Si O Si Si Si O O O O O O O O Si O O O O Si O O O O O O O O O O O O O O O O O O Hf Hf O O O O O O O O O Hf O O O O O O O O Hf O O O Hf O Hf O O Hf O Hf Hf Hf O O O Hf O O Hf Hf O O Hf O O Hf Hf O O O Hf Hf O O Hf Hf O Hf O O O O Hf Hf O O Hf O O Ra O O Be Ra O O Be Be Ra O O O Be O Ra", "tags": "1011110001110111010111011010011010000100011100000101010010010000010101112111121121112221222121112212112211222222221122221121211112112121121212211111111111111111", "positions_angstrom": [[3.01, 8.009, 12.727], [4.583, 10.281, 6.258], [4.348, 6.394, 10.622], [2.457, 9.104, 11.644], [1.831, 10.061, 10.504], [8.12, 3.787, 10.253], [7.96, 3.932, 8.644], [3.571, 0.845, 5.501], [2.392, 4.998, 7.763], [8.824, 9.79, 12.126], [5.775, 6.938, 9.862], [8.85, 8.138, 12.111], [2.43, 1.911, 6.018], [1.771, 2.042, 11.98], [4.535, 3.224, 10.576], [3.051, 0.352, 9.788], [4.439, 0.126, 7.861], [10.093, 3.78, 13.071], [9.932, 1.533, 7.517], [7.488, 3.009, 11.55], [7.926, 0.047, 10.988], [4.312, 7.194, 12.005], [4.771, 2.489, 9.039], [0.94, 3.18, 15.757], [4.356, 4.818, 10.397], [3.667, 1.329, 8.663], [3.084, 6.834, 9.784], [2.744, 3.464, 5.589], [8.448, 7.494, 6.815], [0.918, 1.758, 16.543], [0.623, 3.222, 11.943], [3.612, 7.319, 6.546], [3.474, 8.643, 14.109], [7.721, 10.218, 6.077], [0.664, 5.128, 5.897], [2.115, 6.365, 8.594], [6.062, 6.389, 8.284], [7.425, 1.4, 11.689], [2.249, 4.91, 6.138], [8.604, 1.15, 8.37], [9.87, 1.815, 5.913], [3.173, 2.637, 11.243], [0.85, 9.148, 9.548], [9.493, 7.671, 10.7], [9.361, 3.34, 5.576], [0.924, 1.578, 5.448], [7.606, 2.42, 8.186], [9.434, 7.773, 8.093], [8.337, 8.736, 5.775], [10.381, 7.838, 9.389], [4.711, 6.505, 7.424], [5.865, 3.247, 11.528], [7.852, 10.403, 7.69], [-0.068, 2.982, 14.451], [9.651, 4.77, 6.319], [9.295, 4.494, 7.892], [0.671, 6.426, 9.254], [6.132, 10.405, 5.732], [3.072, 6.178, 5.489], [8.867, 1.333, 16.373], [4.128, 8.732, 5.959], [7.008, 7.414, 7.509], [8.808, 6.131, 5.985], [6.715, 4.896, 8.274], [2.352, 7.602, 7.555], [7.363, 7.539, 12.117], [8.712, 0.802, 5.334], [1.038, 0.832, 11.119], [2.51, 1.845, 7.645], [8.928, 0.644, 9.845], [6.801, 9.529, 10.487], [8.487, 3.474, 12.749], [8.139, 1.358, 23.778], [3.258, 6.603, 19.684], [7.692, 9.968, 19.747], [4.774, 6.946, 18.434], [5.853, 1.381, 16.418], [8.108, 3.108, 21.824], [0.926, -0.073, 18.902], [9.177, 1.402, 20.094], [0.454, 8.344, 23.852], [4.136, 8.49, 20.216], [6.856, 4.999, 19.717], [0.912, 2.816, 19.12], [4.263, 4.846, 22.308], [8.142, 8.35, 23.788], [8.106, 10.097, 21.832], [1.954, 5.187, 18.9], [5.383, 3.099, 22.012], [2.893, 1.35, 23.79], [8.111, 6.608, 21.823], [6.802, 8.11, 20.033], [0.138, 6.602, 22.023], [2.813, 3.217, 19.61], [3.59, -0.103, 17.894], [9.351, 4.787, 20.206], [2.894, 8.341, 23.778], [6.852, 6.599, 23.405], [7.33, 6.677, 17.759], [9.519, 4.854, 22.31], [3.779, 1.354, 20.095], [5.984, 9.782, 18.558], [6.847, 3.103, 23.404], [2.859, 6.579, 21.83], [8.136, 6.627, 19.644], [2.749, 9.965, 19.573], [9.519, 8.349, 22.321], [2.853, 10.103, 21.834], [2.854, 3.09, 21.825], [2.892, 4.837, 23.784], [9.519, 1.351, 22.317], [0.452, 1.352, 23.847], [0.449, 4.852, 23.842], [6.85, 10.101, 23.412], [7.404, 2.628, 16.571], [9.886, 6.559, 18.331], [0.131, 3.101, 22.026], [1.603, 10.097, 23.422], [5.703, 8.347, 23.836], [0.132, 10.099, 22.038], [7.712, 3.089, 19.815], [5.967, 5.237, 17.8], [5.698, 4.85, 23.834], [4.34, 4.984, 16.673], [8.139, 4.858, 23.775], [0.053, 4.626, 18.559], [5.183, 1.161, 18.367], [6.291, 3.104, 18.234], [6.648, 1.307, 19.874], [1.602, 6.593, 23.415], [0.03, 8.567, 18.352], [9.347, 8.369, 20.177], [4.262, 1.351, 22.314], [8.899, 3.181, 18.131], [5.7, 1.356, 23.837], [1.91, 8.035, 19.026], [7.096, 4.503, 16.102], [4.27, 8.345, 22.312], [10.073, 1.318, 18.153], [5.378, 10.1, 22.028], [8.983, 9.987, 18.188], [1.603, 3.097, 23.413], [5.384, 6.596, 22.014], [4.066, 4.763, 20.188], [2.576, 6.764, 15.918], [0.27, 4.473, 16.532], [0.32, 8.474, 16.418], [5.491, 8.331, 19.154], [10.293, 0.003, 14.545], [10.248, 5.333, 13.33], [2.044, 1.437, 13.407], [0.402, 6.66, 13.062], [3.522, 3.732, 16.652], [8.809, 6.46, 15.621], [3.635, 2.742, 17.866], [9.861, 7.813, 13.312], [1.886, 6.885, 13.009], [6.597, 8.095, 10.922], [2.482, 3.586, 15.508], [3.614, 0.59, 15.239]]}, "run_times": ["melt and quench of 2 cells with the learned potential PET-MAD, 64 runs (160 atoms): 2,158 to 6,108 s each on 4 vCPUs (AMD EPYC, Intel Xeon).", "r²SCAN relaxation, 128 runs (160 atoms): 242 to 1,417 s each on 16 vCPUs (AMD EPYC, Intel Xeon).", "HSE06 single point, 4 runs (160 atoms): 644 to 973 s each on 16 vCPUs (AMD EPYC, Intel Xeon)."]}